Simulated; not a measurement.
{"molecule": "Al(OH)", "what": "The cross section and rate for the ionisation of hydroxoaluminium by electrons, with its polarisability, in the gas", "formula": "HAlO", "ligands": {"OH": "hydroxo"}, "about": "Each species is calculated as one molecule in vacuum, in its lowest form found. Molecules are chosen to fill series, and some have never been made.", "series": ["The ions of M(OH), in the gas", "The ions of AlX, in the gas", "The ions of AlHₙ(OH), in the gas", "The ions of AlMeₙ(OH), in the gas", "The ions of AlFₙ(OH), in the gas", "The ions of AlClₙ(OH), in the gas", "The ions of Al(OH)ₙ, in the gas"], "method": {"structure": "The lowest form found of the neutral, a singlet, from starts that the learned potential OrbMol-v2 proposed. It was relaxed in ωB97X-D3(BJ), in PySCF.", "cross_section": "The binary-encounter-Bethe (BEB) model of Kim and Rudd (Phys. Rev. A 50, 3954), a formula with no fitted constant, on the binding and kinetic energies of Hartree–Fock orbitals from PySCF 2.15.1. Those are in def2-TZVP. The level with the largest share (96%) of the orbital that ωB97X-D3(BJ)'s ion lacks is moved to ωB97M-V's vertical ionisation energy, as is any that lies above that, and the others keep Hartree–Fock's energies, which are often too deep. The rates depend strongly on those levels, so they're rougher than the peak. It's the total over all the ions that a collision gives, but leaves out excitation followed by autoionisation. Orbitals of like energies are listed together. Atoms beyond Ne have that basis uncontracted, and SBKJC core potentials, after Huo and Kim (Chem. Phys. Lett. 319, 576). Ionisation from those cores is left out.", "on_G₀W₀'s_levels": "The same sum, on ωB97X-D3(BJ)'s orbitals in that basis, with their binding energies from PySCF's G₀W₀ (density-fitted, by analytic continuation), and with no level moved. Each estimates a band of the photoelectron spectrum, without spin–orbit coupling, though beyond about 20 eV a real band often breaks up into satellites. Levels that DFT puts deeper than 40 eV only keep DFT's energies, and are marked so. A level's make-up is Löwdin's, in the free atoms' orbitals.", "dipole_and_polarisability": "ωB97M-V without its VV10 term, in PySCF, with all electrons in x2c-TZVPPall and diffuse functions. The polarisability is the electronic part alone, from the dipole in small static fields."}, "checks_against_measurements": ["On 13 measured peak cross sections of main-group molecules (etchants, CO2 and halides of Si, Ga, Ge and Sn), BEB on Hartree–Fock's levels is off by a mean of 1.54 Å² (20.6%), and it misses the limits that were set beforehand (20% in values, 50% in their differences, and 85% of those with the right sign). Its mean signed error is -9.8%, and its largest is 3.71 Å². Its differences between related molecules are 38% off, and 10 of the 11 that are clearly not zero have the right sign. On those 13, BEB on G₀W₀'s levels is off by 22.7%, and misses the limits too. On 7 more (alcohols, oxides of nitrogen and C2H2), which are too few to judge, the two are off by 12.5% and 20.6%, or 16.1% and 19.5% with a rough value for SiMe4.", "The rates, and the cross sections away from the peak, aren't checked.", "On 240 measured photoelectron bands up to 20 eV, of 50 small closed-shell molecules with no metal (matched in order), G₀W₀ is off by a mean of 0.24 eV (1.6%) and at most 1.0 eV, which passes the limit of 3% that was set beforehand. On 58 measured first bands of closed shells, many with heavy atoms, G₀W₀ is off by a mean of 0.15 eV (1.3%) and at most 0.5 eV, which passes the limit of 3% that was set beforehand. Radicals' aren't checked.", "On 16 measured polarisabilities (of hydrides, halides, three metallocenes and OsO4), ωB97M-V is off by a mean of 0.31 Å³ (3.6%), which passes the limit of 6% that was set beforehand, as do its trends. It had no case like this one, so this counts as unchecked."], "vertical_ionisation_energy_eV": {"ωB97M-V": 9.16, "PBE0-D3(BJ)": 9.0, "r²SCAN-D4": 8.82, "B2GP-PLYP-D3(BJ)": 8.96, "CCSD(T)": 9.07}, "Hartree–Fock_orbitals_[binding_eV,kinetic_eV,electrons]": [[8.5, 9.4, 2, "moved to the ionisation energy"], [13.5, 55.6, 4], [19.5, 48.5, 2], [35.4, 72.9, 2], [558.7, 794.4, 2]], "BEB_cross_section_Å²": {"10 eV": 0.244, "12 eV": 0.819, "15 eV": 1.64, "20 eV": 2.82, "30 eV": 4.2, "50 eV": 5.03, "70 eV": 5.07, "100 eV": 4.77, "200 eV": 3.66, "500 eV": 2.12, "1000 eV": 1.28}, "its_peak": {"eV": 61, "Å²": 5.1}, "BEB_rate_coefficient_for_Maxwellian_electrons_m³_per_s": {"kT = 2 eV": {"value": 3.6e-16, "with_the_methods'_highest_and_lowest_ionisation_energies": [3.6e-16, 4.5e-16]}, "kT = 3 eV": {"value": 2.3e-15, "with_the_methods'_highest_and_lowest_ionisation_energies": [2.3e-15, 2.7e-15]}, "kT = 5 eV": {"value": 1.1e-14, "with_the_methods'_highest_and_lowest_ionisation_energies": [1.1e-14, 1.3e-14]}, "kT = 10 eV": {"value": 4.6e-14, "with_the_methods'_highest_and_lowest_ionisation_energies": [4.6e-14, 5e-14]}}, "on_G₀W₀'s_levels": {"G₀W₀_levels_[binding_eV,kinetic_eV,electrons,make-up]": [[9.0, 11.1, 2, "78% Al 3s"], [12.2, 56.0, 4, "93% O 2p"], [18.2, 48.9, 2, "74% O 2p"], [30.5, 73.5, 2, "75% O 2s"], [522.3, 793.8, 2, "100% O 1s", "DFT's"]], "BEB_cross_section_Å²": {"10 eV": 0.284, "12 eV": 0.848, "15 eV": 1.86, "20 eV": 3.14, "30 eV": 4.61, "50 eV": 5.52, "70 eV": 5.55, "100 eV": 5.23, "200 eV": 4.01, "500 eV": 2.31, "1000 eV": 1.39}, "its_peak": {"eV": 61, "Å²": 5.59}, "BEB_rate_coefficient_for_Maxwellian_electrons_m³_per_s": {"kT = 2 eV": 4e-16, "kT = 3 eV": 2.5e-15, "kT = 5 eV": 1.3e-14, "kT = 10 eV": 5.1e-14}, "agreement": "Its first level, at 9.02 eV, is 2% below ωB97M-V's vertical ionisation energy. Its peak is 10% above that on Hartree–Fock's levels, and its rate at kT = 3 eV is 11% above theirs."}, "in_ωB97M-V": {"dipole_moment_D": 0.77, "mean_polarisability_Å³": 6.63}, "atoms_in_ωB97X-D3(BJ)_Å": "Al 0.000 0.000 0.000; O 0.173 -1.516 -0.700; H 0.270 -2.372 -1.101", "run_times": ["ωB97X-D3(BJ) relaxations of a neutral species, with its vibrations, and its single points in four functionals and with spin–orbit coupling, and its ions at that structure, its Hartree–Fock orbitals and its dipole in small fields, in PySCF (3 atoms): 35 s on 4 vCPUs (Intel Xeon).", "ωB97X-D3(BJ) single points of a neutral and its cation, with the neutral's Hartree–Fock orbitals and G0W0 levels, in PySCF (3 atoms): 30 s on 4 vCPUs (Intel Xeon)."]}